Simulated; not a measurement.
{"formula": "La3CoRu", "space_group": "P2_1/m", "property": "relaxed structure and formation energy", "method": {"name": "r²SCAN", "program": "dft", "known_error": "On magnetic metals in our tests, it missed measured formation enthalpies by 0.08 eV per atom and volumes by 2% on average. Its competing phases and elements may have used any of our builds. Put on one zero, their energies agreed within 0.13 meV per atom in nine of ten, but about one magnetic run in fifty ended in another state."}, "notes": ["The hull is built from a list of measured and predicted phases of these elements, in the same method. Most of those were relaxed by a learned potential and then loosely by DFT, which in a few left the potential's cell as it was.", "In our tests the cohesive energies of 22 transition metals missed by 0.4 eV per atom on average, and a compound carries its elements' errors in proportion.", "The states at the Fermi level are averaged over about 0.1 eV.", "A label such as La1 counts that element's sites, in the structure's order.", "The formation energy is relative to double hcp La, ferromagnetic fcc Co (lower in r²SCAN than its usual form) and hcp Ru.", "Our list of phases has no other structure of this formula, so none was compared.", "r²SCAN puts the magnetic metals Cr, Fe and Co too low in energy beside many of their compounds, so one that has been made can seem unstable, most of all where that element is among its competing phases. In our tests, the formation energies of CoSb, Co₂P, Zr₂Co, HfCo₂, FeGe, FeSi and Cr₃Si lay about 0.1 to 0.2 eV per atom above measured ones, but those of Pt's alloys with Cr or Fe (CrPt₃, FePt, FePt₃ and Fe₃Pt) lay about as far below.", "r²SCAN can give a metal moments that are too large, or that the real one lacks, and can choose the wrong order."], "caution": "Some of these results are doubtful; see the notes after them.", "structure": {"cell": {"a": 7.151, "b": 4.659, "c": 8.401, "beta": 114.73}, "sites": [["La", "2e", 0.0407, 0.25, 0.3591], ["La", "2e", 0.3035, 0.25, 0.9517], ["La", "2e", 0.594, 0.25, 0.6873], ["Co", "2e", 0.9876, 0.25, -0.0121], ["Ru", "2e", 0.6935, 0.25, 0.3613]], "relaxed_in": "r²SCAN", "before_relaxation": {"source": "a calculated one from the Alexandria database", "space_group": "P2_1/m", "cell": {"a": 7.741, "b": 4.717, "c": 7.887, "beta": 119.3}, "sites": [["La", "2e", 0.0708, 0.25, 0.3718], ["La", "2e", 0.2972, 0.25, 0.9294], ["La", "2e", 0.6265, 0.25, 0.6996], ["Co", "2e", 0.9997, 0.25, 0.0006], ["Ru", "2e", 0.6723, 0.25, 0.3398]]}}, "values": {"formation_energy_eV_per_atom": -0.138, "energy_above_hull_meV_per_atom": 82, "cohesive_energy_eV_per_atom": 4.7, "band_gap_eV": 0.0, "states_at_fermi_level_per_eV_per_atom": 0.65, "unenhanced_sommerfeld_coefficient_mJ_per_K2_per_mol_of_atoms": 1.53, "density_g_per_cm3": 7.53, "volume_Å3_per_atom": 25.42, "magnetic_order": "antiferromagnetic", "kind_of_order_is_decided_in_this_method": false, "net_moment_μB_per_formula_unit": 0.0, "dimensions_of_bonding": 3, "is_polar": false, "nearest_neighbours_Å": {"Co–Co": 2.34, "La–Co": 2.4, "La–Ru": 2.49}, "neighbours": {"La1": "3 Ru (1 at 2.49 and 2 at 3.29 Å), 1 Co at 2.98 Å and 7 La at 3.54 to 3.76 Å [2 more Co at 3.67 Å]", "La2": "3 Co (1 at 2.40 and 2 at 3.30 Å), 3 Ru (1 at 3.40 and 2 at 3.52 Å) and 7 La at 3.48 to 3.65 Å", "La3": "1 Co at 2.89 Å, 3 Ru (2 at 3.02 and 1 at 3.10 Å) and 8 La at 3.62 to 3.76 Å", "Co": "2 Co at 2.34 Å and 5 La (1 at 2.40 and 4 at 2.89 to 3.30 Å)", "Ru": "9 La (1 at 2.49 and 8 at 3.02 to 3.52 Å)"}, "lowest_mixture_of_other_formulas": [{"formula": "La2Ru", "space_group": "Pnma", "share_of_atoms": 0.6, "formation_energy_eV_per_atom": -0.319, "structure_is_from": "OQMD"}, {"formula": "LaCo", "space_group": "P6_3/mmc", "share_of_atoms": 0.4, "formation_energy_eV_per_atom": -0.07, "structure_is_from": "our own calculations"}], "energy_above_that_mixture_meV_per_atom": 82}, "notes_on_the_results": {"notes": ["DFT reaches this structure both by itself and after a learned potential has taken the relaxation's first steps. No distortion of lower symmetry was looked for, except any that an order of spins or orbitals brings, so the crystal may be unstable against one.", "The magnetic order is undecided, since the lowest states are too close to rank with confidence."]}, "run_times": {"relaxation_and_ground_state": ["The learned potential PET-OMat, first guess at the structure, which DFT may not use (10 atoms): 7 s on 4 vCPUs (AMD EPYC).", "r²SCAN single point, 3 runs (10 atoms): from 21 s to 22 s (both of those: 45 k-points, spin-polarised) on 4 vCPUs (AMD EPYC), summing to 64 s.", "r²SCAN single point, 20 runs (spin-polarised): from 9 s (10 atoms, 150 k-points, light settings) to 74 s (20 atoms, 72 k-points, light settings) on 16 vCPUs (AMD EPYC), summing to 9.8 min.", "r²SCAN relaxation, 4 runs (10 atoms, spin-polarised): from 13 s (60 k-points, 3 steps) to 82 s (144 k-points, 15 steps) on 16 vCPUs (AMD EPYC), summing to 3.0 min.", "r²SCAN single point, 6 runs (spin-polarised, light settings): from 54 s (20 atoms, 72 k-points) to 3.2 min (10 atoms, 144 k-points) on 16 vCPUs (AMD EPYC), summing to 10 min.", "r²SCAN single point with band energies (20 atoms, 180 k-points, bands at 152 k-points, spin-polarised): 2.4 min on 16 vCPUs (AMD EPYC).", "Together these used 7.0 vCPU-hours."]}}